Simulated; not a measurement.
{"formula": "OsSi", "space_group": "P2_13", "property": "Bader charges", "method": {"name": "r²SCAN, with Bader's analysis of the density", "program": "our DFT code", "known_error": "In our tests on over 100 crystals, our DFT code's and VASP's mean charges of an element differed by 0.01 e in the median, and by about 0.3 e at most, in perchlorates, where our DFT code's match a calculation with all the electrons."}, "notes": ["A Bader charge is not an oxidation state: in a salt it's usually smaller, and in an alloy it also counts how the atoms share the space.", "Our own script averages the atoms' charges, and gives any maximum of the density on a bond between two like atoms of a non-metal or metalloid to those atoms.", "The values leave out spin–orbit coupling.", "The remaining notes are on the crystal's structure and ground state.", "In an intermetallic compound, boride, carbide or silicide of a transition metal, the gap in r²SCAN can be too wide as well as too narrow.", "With spin–orbit coupling a gap in r²SCAN is usually too narrow, so it needn't be nearer the real one than the gap without."], "values": {"mean_charges_e": {"Os": -1.28, "Si": 1.28}, "mean_basin_volumes_Å3": {"Os": 18.1, "Si": 8.8}}, "structure": {"cell": {"a": 4.758}, "sites": [["Os", "4a", 0.1264, 0.1264, 0.1264], ["Si", "4a", 0.4145, 0.4145, 0.4145]], "relaxed_in": "r²SCAN", "starting_structure": "a measured one from the Crystallography Open Database"}, "ground_state": {"method": "r²SCAN", "program": "our DFT code", "energy_above_hull_meV_per_atom": 0, "magnetic_order": "none"}, "run_times": {"this_property": ["Our DFT code, r²SCAN single point with Bader charges (8 atoms, 432 k-points): 41 s on 4 vCPUs (AMD EPYC)."]}}